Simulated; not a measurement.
{"formula": "HfZrN2", "space_group": "R-3m", "property": "surface energy and work function", "of": {"face": "(0 0 0 1)", "termination": "half a plane of Hf, with N at 1.26 Å beneath it as cut"}, "method": {"name": "r²SCAN on a slab", "program": "dft", "known_error": "In our r²SCAN tests, work functions were 0.2 eV too low on average and up to 0.7 (37 faces of 16 crystals), and five elements' mean surface energies within 21% of measurement; compounds' are untested."}, "notes": ["The surface stress is rough: in our test on one face of a metal, it went from 0.8 to 1.9 N/m with the mesh and the thickness.", "The cut leaves half of one plane on each side, and a face that ends in a whole plane can have very different values.", "The cut breaks 33.5 Hf–N (2.24 Å), 33.5 Hf–Zr (3.23 Å) and 22.3 Hf–Hf (3.22 Å) bonds per nm², for the two new faces together.", "The slab is bare and stoichiometric. A learned potential (PET-OMat) chose its cut and starting positions, from which r²SCAN relaxed it. A reconstruction may have been missed, and no other thickness was tried.", "The values leave out spin–orbit coupling."], "values": {"surface_energy_J_per_m2": 3.01, "work_function_eV": 4.22, "tensile_surface_stress_averaged_over_directions_N_per_m": 0.3, "outer_atoms_move_out_from_slab_middle_A": {"Hf": -0.23}}, "structure": {"cell": {"a": 3.216, "c": 15.854}, "sites": [["Hf", "3a", 0, 0, 0], ["Zr", "3b", 0, 0, 0.5], ["N", "6c", 0, 0, 0.2538]], "relaxed_in": "r²SCAN", "starting_structure": "a calculated one from the Materials Project", "slab": {"atoms": 24, "thickness_A": 15.9, "surface_cell": {"a": 3.22, "b": 5.57, "gamma": 90.0}}}, "ground_state": {"method": "r²SCAN", "program": "dft", "energy_above_hull_meV_per_atom": 50, "magnetic_order": "none"}, "notes_on_the_results": {"notes": ["Another cut of this face gives 2.84 J/m².", "The remaining notes are on the crystal's structure and ground state.", "The crystal lies 50 meV per atom above another structure of this formula, one from Alexandria in space group P6_3/mmc."]}, "run_times": {"this_property": ["The learned potential PET-OMat, first guess at the structure, which DFT may not use (4 atoms): 9 s on 4 vCPUs (Intel Xeon).", "The learned potential PET-OMat, screening and relaxations of candidate slabs, 3 runs (at most 112 atoms): from 26 s (1 face) to 95 s (13 faces) on 16 vCPUs, summing to 2.6 min.", "r²SCAN relaxation in a fixed cell (28 atoms, 72 k-points, cell with vacuum, 6 steps): 4 s on one H100 GPU.", "r²SCAN single point (28 atoms, 153 k-points, cell with vacuum): 47 s on 16 vCPUs (Intel Xeon).", "r²SCAN single point (4 atoms, 4,437 k-points): 50 s on 4 vCPUs (Intel Xeon 6975P-C).", "r²SCAN relaxation in a fixed cell, 5 runs (cell with vacuum): from 30 s (24 atoms, 84 k-points, 6 steps) to 2.2 min (48 atoms, 42 k-points, 6 steps) on 16 vCPUs (AMD EPYC), summing to 5.7 min.", "r²SCAN single point, 8 runs: from 19 s (24 atoms, 170 k-points, cell with vacuum) to 2.3 min (48 atoms, 90 k-points, cell with vacuum) on 16 vCPUs (AMD EPYC), summing to 6.4 min.", "r²SCAN single point (4 atoms, 4,080 k-points): 80 s on 4 vCPUs (AMD EPYC).", "Together these used 4.3 vCPU-hours and 4 s of an H100.", "These runs were for 6 cuts of its faces together."]}}